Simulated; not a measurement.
{"formula": "CoNSe", "space_group": "C2/m", "property": "magnetic ground state among collinear orders", "method": {"name": "r²SCAN+rVV10", "program": "dft", "known_error": "On metals of V to Ni other than oxides and halides in our tests, it told rightly whether a magnet has a net moment or is an antiferromagnet in 82 of 96, made strong magnets' net moments 14% too large on average, and gave moments to 13 of 22 that have no magnetic order. Its competing phases and elements may have used one too. Put on one zero, their energies agreed within 0.13 meV per atom in nine of ten, but about one magnetic run in fifty ended in another state."}, "notes": ["The moments are spins alone, and a site's is that within a sphere whose radius is about 0.4 of its atom's shortest bond.", "r²SCAN+rVV10 can give a metal moments that are too large, or that the real one lacks, and can choose the wrong order.", "r²SCAN puts the magnetic metals Cr, Fe and Co too low in energy beside many of their compounds, so this crystal's energy above the hull may be too high."], "caution": "Some of these results are doubtful; see the notes after them.", "values": {"magnetic_order": "antiferromagnetic", "kind_of_order_is_decided_in_this_method": true, "net_moment_μB_per_formula_unit": 0.0, "site_moments_μB": {"Co": [1.82, -1.82, 1.77, -1.77], "Se": [0.05, -0.05]}, "list_of_orders": [{"order": "the ground state's order (spins opposed in none of the Co–Co pairs at 2.52 Å, all at 2.67 Å, half at 2.70 Å and none at 5.39 Å)", "energy_meV_per_magnetic_atom": -133}, {"order": "spins opposed in all of the Co–Co pairs at 2.52 Å, all at 2.67 Å, none at 2.70 Å and none at 5.39 Å", "energy_meV_per_magnetic_atom": -103}, {"order": "spins opposed in none of the Co–Co pairs at 2.52 Å, none at 2.67 Å, all at 2.70 Å and none at 5.39 Å", "energy_meV_per_magnetic_atom": -101}, {"order": "spins opposed in none of the Co–Co pairs at 2.52 Å, all at 2.67 Å, half at 2.70 Å and all at 5.39 Å", "energy_meV_per_magnetic_atom": -99}, {"order": "parallel spins", "energy_meV_per_magnetic_atom": 0}]}, "structure": {"cell": {"a": 5.39, "b": 5.195, "c": 8.687, "beta": 104.33}, "sites": [["Co", "4g", 0, 0.257, 0], ["N", "4i", 0.0994, 0, 0.5353], ["Se", "4i", 0.3053, 0, 0.1705]], "relaxed_in": "r²SCAN+rVV10", "starting_structure": "a calculated one from the Alexandria database"}, "ground_state": {"method": "r²SCAN+rVV10", "program": "dft", "energy_above_hull_meV_per_atom": 97}, "notes_on_the_results": {"notes": ["By their coarse meshes of k-points, the list's energies can be several meV off.", "Spins are parallel out to 2.52 Å, and opposed in all of the Co–Co pairs at 2.67 Å and in half at 2.70 Å.", "This is the lowest state found from 32 collinear starts. The list's distances and energies, per Co, are from rougher runs with fewer k-points, on one structure close to the final one. With the two compared states relaxed and with the full k-points, this state lies 44 meV per Co below parallel spins. The list leaves out further states, from −70 up.", "By our own fit to the orders' energies, the couplings compete. So a non-collinear order, which this search leaves out, is likely to be lower.", "In its magnetic order, a distortion shifts atoms by up to 0.01 Å, which is averaged out in the structure that is given."]}}